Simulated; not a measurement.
{"material": "amorphous SiO₂/largely crystalline HfO₂ with an oxide layer of 50% Nb and 50% Tb", "family": "dipole layers between amorphous silica and largely crystalline hafnia", "design": {"dopant": "Nb", "codopant": "Tb", "share": 50}, "added_cations_1e14_per_cm2": {"Nb": 3.63, "Tb": 3.63}, "method": "Learned potentials made this structure. NEP89 quenched the two films, and PET-MAD relaxed them, and then, with every mass set to 25 u, melted the middle of the stack at 5000 K, held it at 3200 K for 4.5 ps, cooled it to 1400 K in 9 ps and then to 100 K, and relaxed it. r²SCAN in our DFT code at 500 eV (PAW, Γ point, dipole correction) then relaxed it for up to 12 steps, towards 0.12 eV/Å. Atoms tagged 0 stayed where the potentials put them, and those tagged 2 moved as one body. The undoped stacks' and crystalline oxides' values were calculated beforehand in our DFT code, with the same PAW files. A threshold shift is the vacuum step of a blank, which is the same stack with a layer of HfO₂, less this stack's. The learned potential is poor for open 4f shells, so it melted Y in place of Tb, and only the DFT relaxation tells the two apart. There Tb is trivalent, with its 4f electrons held in the core, so their levels are left out of the gap.", "check_against_measurements": "This method missed its check: for six elements, differences between mean shifts were 0.32 V off, where 0.25 was allowed and predicting no change gives 0.44. That supports a large change's direction, and not its size. The other quantities are unchecked. No measured shift was compared for Nb. No measured shift was compared for Tb.", "limits": "There is no silicon channel, gate metal or fixed charge, and the layer was put at the interface by hand. The potentials have no explicit long-range electrostatics. PET-MAD's energies favour large dipoles more than r²SCAN's do, so it probably exaggerates differences between layers. The slab's free faces can set its gap. The melt's height is fixed by an assumed volume for each oxide, which the added thickness mostly repeats.", "note": "This is one small glass. Its step scatters from glass to glass by 0.6 to 1.2 V, depending on the layer, so only the mean of many is a prediction. A state's shares are as our DFT code divides it among the atoms, and another division would give other shares.", "caution": "Some of these results are doubtful; see the notes after them.", "zero_of_the_shifts": "The blank only adds HfO₂ to HfO₂, which should shift nothing, yet its vacuum step lies 0.26 ± 0.05 V from that of the stack with no layer, for an unknown cause. So the zero of these shifts is unsure by about that much, and those from the blank were mostly more negative than the measured ones. This layer's mean shift is negative from the blank and positive from the stack with no layer, so the calculation doesn't show which way it moves a threshold.", "threshold_shift_of_all_cells_V": {"mean": -0.138, "standard_error": 0.072, "cells": 128, "mean_from_the_stack_with_no_layer": 0.127}, "r2SCAN": {"vacuum_step_hafnia_less_silica_eV": -2.176, "slab_gap_eV": 2.634, "highest_filled_state_shares": {"O": 0.96, "Si": 0.03, "Hf": 0.0, "Tb": 0.01, "Nb": 0.0}, "lowest_empty_state_shares": {"O": 0.34, "Si": 0.0, "Hf": 0.11, "Tb": 0.0, "Nb": 0.55}, "threshold_shift_V": 1.21, "largest_force_left_eV_per_angstrom": 0.109, "dopants": {"Nb": {"effective_coordination_number": 4.49, "oxygen_bond_angstrom": 1.912, "share_of_its_oxygens_on_Si": 0.16, "share_of_its_oxygens_on_Hf": 0.68}, "Tb": {"effective_coordination_number": 5.06, "oxygen_bond_angstrom": 2.248, "share_of_its_oxygens_on_Si": 0.39, "share_of_its_oxygens_on_Hf": 0.61}}, "Si_O_Si_bridges": 42, "oxygens_on_one_Si": 12, "O_O_bonds": 0}, "HSE06_on_that_structure": {"vacuum_step_hafnia_less_silica_eV": -2.348, "slab_gap_eV": 3.711}, "structure_from_the_learned_potentials": {"cell_angstrom": [10.5, 10.5, 30.0], "elements": "O Si Si Si O O O Si O O O O O O O Si O O Si Si O O Si O O Si O O Si O Si O Si O Si O O O Si O O O O O Si Si O O O Si O O O O Si O O Si O O O O O Si O Si O Si Si Si O O O O Hf O O O Hf Hf O Hf O Hf Hf O O Hf O O O O Hf O O O O Hf Hf O O O Hf O O Hf O O O O Hf O Hf Hf O O Hf Hf Hf O O O O O O O O O Hf O O Hf Hf Hf Hf O O O O Hf O O O O O O O O O Tb O O O O O O Tb Nb Tb O O O Nb Nb Nb Tb O O", "tags": "000101011001010100111011011100010111100000010000100101010111101011000101121212111112222212121112122222221121222112121211212212111121221211222111111111111111111111111111", "positions_angstrom": [[7.743, 0.365, 5.784], [9.655, 6.299, 8.403], [7.18, 1.645, 6.659], [8.644, 5.929, 11.017], [1.966, 5.513, 5.986], [2.378, 3.381, 9.874], [10.245, 7.582, 7.618], [2.276, 9.737, 10.558], [2.451, 0.867, 10.848], [6.762, 8.245, 5.59], [7.498, 1.3, 8.237], [8.818, 9.064, 12.172], [8.402, 5.485, 7.752], [7.035, 0.396, 12.889], [0.429, 5.288, 8.325], [10.153, 10.2, 15.289], [3.124, 0.401, 7.011], [3.268, 7.054, 7.749], [10.405, 9.26, 12.566], [2.231, 5.038, 14.976], [7.068, 6.13, 11.258], [9.973, 4.476, 6.033], [5.454, 5.784, 11.314], [6.064, 8.712, 12.038], [5.882, 6.712, 7.577], [0.018, 6.461, 13.601], [0.498, 7.956, 13.326], [7.298, 10.134, 10.316], [1.796, 0.036, 7.881], [5.55, 1.588, 6.46], [4.544, 6.226, 8.335], [0.82, 9.418, 11.238], [3.195, 3.532, 8.427], [9.217, 6.89, 9.844], [9.202, 3.085, 11.296], [7.812, 2.331, 11.224], [9.464, 3.581, 15.648], [1.057, 1.199, 8.775], [6.973, 10.341, 8.786], [4.412, 6.795, 5.45], [4.245, 4.676, 7.953], [9.366, 8.758, 5.598], [4.045, 2.17, 8.536], [2.924, 3.605, 14.599], [7.913, 9.271, 6.179], [8.308, 4.665, 6.355], [7.144, 5.593, 5.552], [2.264, 9.379, 8.926], [0.107, 2.355, 10.9], [2.872, 6.86, 6.171], [5.365, 10.351, 8.428], [4.792, 6.289, 9.902], [7.734, 9.245, 7.828], [3.52, 8.912, 11.163], [6.051, 6.814, 5.965], [9.06, 4.471, 10.456], [7.751, 3.126, 6.329], [7.333, 9.689, 11.872], [0.066, 10.415, 13.701], [2.33, 1.989, 16.767], [6.515, 9.001, 15.269], [1.903, 3.441, 7.415], [9.369, 3.609, 12.862], [0.908, 4.65, 6.892], [1.372, 5.568, 13.699], [4.498, 8.333, 12.346], [0.64, 10.018, 6.91], [0.274, 8.526, 6.418], [4.538, 0.976, 7.578], [1.491, 2.012, 10.129], [1.712, 7.989, 5.78], [9.074, 0.918, 15.607], [8.341, 6.998, 17.386], [2.148, 5.798, 22.728], [0.406, 2.395, 20.017], [10.122, 2.302, 22.522], [8.744, 10.199, 19.348], [2.149, 9.298, 22.731], [4.065, 2.085, 20.358], [7.334, 7.201, 19.115], [7.231, 5.747, 14.543], [7.066, 3.782, 19.265], [3.45, 5.917, 18.397], [3.615, 9.297, 24.129], [6.279, 0.554, 23.027], [7.394, 2.305, 22.729], [4.867, 5.803, 22.544], [6.279, 7.552, 23.027], [0.53, 0.576, 20.934], [4.91, 0.551, 24.501], [4.622, 6.706, 12.367], [7.725, 4.054, 24.545], [2.123, 7.558, 18.93], [8.31, 2.16, 19.482], [3.576, 3.988, 20.5], [7.392, 9.303, 22.732], [10.394, 2.981, 18.185], [3.615, 2.296, 24.129], [8.872, 2.302, 24.109], [10.164, 7.552, 24.476], [7.724, 0.555, 24.544], [10.12, 5.801, 22.522], [3.614, 5.797, 24.126], [4.866, 9.302, 22.546], [0.634, 4.168, 20.85], [8.886, 2.261, 17.127], [2.467, 7.546, 24.545], [0.601, 6.249, 18.72], [2.467, 4.047, 24.544], [4.91, 7.548, 24.502], [1.035, 0.547, 23.01], [5.93, 5.572, 18.799], [10.124, 5.951, 20.451], [1.035, 4.047, 23.007], [4.823, 3.699, 16.634], [2.466, 0.547, 24.55], [7.796, 7.474, 15.529], [8.872, 5.801, 24.109], [4.604, 5.643, 20.439], [6.152, 4.276, 20.984], [10.165, 4.049, 24.478], [0.896, 7.583, 20.887], [10.162, 0.552, 24.477], [4.91, 4.051, 24.503], [6.089, 7.377, 20.852], [4.868, 2.304, 22.546], [6.056, 0.409, 20.875], [3.573, 7.558, 20.358], [4.887, 9.145, 20.433], [1.38, 5.026, 16.306], [2.15, 2.296, 22.731], [2.398, 0.151, 17.69], [1.034, 7.548, 23.007], [8.871, 9.301, 24.109], [10.232, 9.312, 20.386], [7.394, 5.802, 22.73], [8.49, 5.27, 19.551], [7.146, 0.976, 17.339], [7.725, 7.552, 24.544], [6.279, 4.053, 23.028], [10.12, 9.302, 22.522], [6.342, 9.111, 18.936], [3.744, 0.007, 19.573], [1.097, 9.344, 18.938], [0.889, 10.288, 16.33], [3.002, 8.58, 17.466], [4.864, 1.587, 14.318], [9.647, 6.209, 14.972], [9.43, 6.166, 12.423], [9.976, 5.26, 17.088], [4.117, 0.313, 16.488], [9.238, 8.859, 15.376], [7.078, 2.902, 14.223], [5.289, 4.238, 11.647], [8.879, 7.686, 20.275], [2.224, 1.935, 19.423], [4.386, 8.678, 15.727], [8.334, 4.222, 14.294], [6.816, 0.6, 15.022], [7.69, 3.821, 17.353], [3.924, 8.864, 13.727], [5.747, 6.974, 16.62], [4.608, 5.566, 16.98], [7.108, 0.533, 19.153], [3.806, 2.319, 15.717], [5.974, 2.362, 12.305], [3.543, 6.017, 15.443], [5.622, 2.266, 19.144]]}, "structure_after_r2SCAN": {"cell_angstrom": [10.5, 10.5, 30.0], "elements": "O Si Si Si O O O Si O O O O O O O Si O O Si Si O O Si O O Si O O Si O Si O Si O Si O O O Si O O O O O Si Si O O O Si O O O O Si O O Si O O O O O Si O Si O Si Si Si O O O O Hf O O O Hf Hf O Hf O Hf Hf O O Hf O O O O Hf O O O O Hf Hf O O O Hf O O Hf O O O O Hf O Hf Hf O O Hf Hf Hf O O O O O O O O O Hf O O Hf Hf Hf Hf O O O O Hf O O O O O O O O O Tb O O O O O O Tb Nb Tb O O O Nb Nb Nb Tb O O", "tags": "000101011001010100111011011100010111100000010000100101010111101011000101121212111112222212121112122222221121222112121211212212111121221211222111111111111111111111111111", "positions_angstrom": [[7.743, 0.365, 5.784], [9.655, 6.299, 8.403], [7.18, 1.645, 6.659], [8.681, 5.835, 11.03], [1.966, 5.513, 5.986], [2.385, 3.365, 9.878], [10.245, 7.582, 7.618], [2.329, 9.698, 10.552], [2.517, 0.826, 10.826], [6.762, 8.245, 5.59], [7.498, 1.3, 8.237], [8.868, 9.016, 12.122], [8.402, 5.485, 7.752], [7.033, 0.266, 12.906], [0.429, 5.288, 8.325], [10.09, 10.11, 15.285], [3.124, 0.401, 7.011], [3.268, 7.054, 7.749], [10.438, 9.2, 12.57], [2.195, 4.929, 15.011], [7.102, 5.977, 11.292], [9.973, 4.476, 6.033], [5.476, 5.688, 11.29], [6.129, 8.589, 11.957], [5.882, 6.712, 7.577], [0.017, 6.396, 13.63], [0.498, 7.89, 13.353], [7.298, 10.151, 10.32], [1.796, 0.036, 7.881], [5.55, 1.588, 6.46], [4.544, 6.226, 8.335], [0.899, 9.378, 11.284], [3.195, 3.532, 8.427], [9.22, 6.827, 9.869], [9.286, 3.008, 11.351], [7.888, 2.265, 11.296], [9.406, 3.47, 15.698], [1.057, 1.199, 8.775], [6.973, 10.341, 8.786], [4.412, 6.795, 5.45], [4.245, 4.676, 7.953], [9.366, 8.758, 5.598], [4.045, 2.17, 8.536], [2.862, 3.483, 14.628], [7.913, 9.271, 6.179], [8.308, 4.665, 6.355], [7.144, 5.593, 5.552], [2.264, 9.379, 8.926], [0.178, 2.257, 10.972], [2.872, 6.86, 6.171], [5.365, 10.351, 8.428], [4.842, 6.267, 9.898], [7.734, 9.245, 7.828], [3.583, 8.843, 11.098], [6.051, 6.814, 5.965], [9.156, 4.386, 10.499], [7.751, 3.126, 6.329], [7.37, 9.61, 11.843], [0.053, 10.35, 13.72], [2.314, 1.858, 16.844], [6.435, 8.834, 15.285], [1.903, 3.441, 7.415], [9.462, 3.536, 12.913], [0.908, 4.65, 6.892], [1.368, 5.497, 13.734], [4.557, 8.243, 12.275], [0.64, 10.018, 6.91], [0.274, 8.526, 6.418], [4.538, 0.976, 7.578], [1.537, 1.975, 10.135], [1.712, 7.989, 5.78], [9.01, 0.816, 15.626], [8.278, 6.915, 17.414], [1.982, 5.68, 22.773], [0.349, 2.274, 20.058], [9.955, 2.185, 22.567], [8.649, 10.09, 19.388], [1.983, 9.181, 22.776], [4.009, 1.955, 20.396], [7.248, 7.071, 19.132], [7.231, 5.648, 14.557], [6.975, 3.667, 19.297], [3.363, 5.785, 18.463], [3.448, 9.18, 24.174], [6.113, 0.437, 23.072], [7.228, 2.188, 22.774], [4.7, 5.686, 22.59], [6.113, 7.435, 23.072], [0.402, 0.457, 20.983], [4.743, 0.434, 24.546], [4.66, 6.615, 12.36], [7.559, 3.937, 24.59], [2.037, 7.442, 18.96], [8.195, 2.034, 19.533], [3.504, 3.853, 20.55], [7.225, 9.186, 22.777], [10.317, 2.819, 18.23], [3.448, 2.179, 24.174], [8.705, 2.185, 24.154], [9.997, 7.435, 24.521], [7.557, 0.438, 24.589], [9.954, 5.684, 22.567], [3.447, 5.68, 24.172], [4.7, 9.185, 22.591], [0.517, 4.048, 20.902], [8.808, 2.143, 17.151], [2.3, 7.429, 24.59], [0.528, 6.126, 18.772], [2.3, 3.93, 24.59], [4.744, 7.431, 24.547], [0.868, 0.43, 23.055], [5.834, 5.436, 18.836], [10.027, 5.834, 20.483], [0.868, 3.93, 23.052], [4.74, 3.579, 16.674], [2.3, 0.43, 24.595], [7.757, 7.364, 15.54], [8.705, 5.684, 24.154], [4.495, 5.525, 20.47], [6.047, 4.153, 21.025], [9.999, 3.932, 24.523], [0.783, 7.465, 20.938], [9.996, 0.435, 24.522], [4.744, 3.934, 24.548], [5.98, 7.25, 20.888], [4.701, 2.187, 22.591], [5.898, 0.32, 20.916], [3.47, 7.459, 20.395], [4.798, 9.023, 20.461], [1.357, 4.905, 16.349], [1.983, 2.179, 22.776], [2.35, -0.009, 17.672], [0.868, 7.431, 23.052], [8.704, 9.184, 24.154], [10.133, 9.2, 20.409], [7.227, 5.685, 22.775], [8.395, 5.154, 19.578], [7.077, 0.83, 17.366], [7.558, 7.434, 24.589], [6.113, 3.936, 23.073], [9.953, 9.185, 22.567], [6.266, 8.989, 18.986], [3.689, -0.135, 19.528], [1.021, 9.234, 18.982], [0.807, 10.165, 16.35], [2.9, 8.417, 17.461], [4.871, 1.54, 14.341], [9.657, 6.126, 15.005], [9.433, 6.094, 12.456], [9.917, 5.156, 17.12], [4.029, 0.143, 16.41], [9.164, 8.778, 15.34], [7.112, 2.809, 14.168], [5.276, 4.135, 11.577], [8.786, 7.563, 20.286], [2.163, 1.812, 19.522], [4.288, 8.473, 15.666], [8.349, 4.129, 14.295], [6.739, 0.449, 15.034], [7.608, 3.688, 17.395], [3.99, 8.827, 13.641], [5.685, 6.821, 16.681], [4.526, 5.438, 17.039], [7.004, 0.428, 19.179], [3.75, 2.198, 15.728], [5.98, 2.255, 12.267], [3.502, 5.916, 15.467], [5.544, 2.139, 19.15]]}, "notes_on_the_results": {"known_limit": "Where our DFT code holds a lanthanide's 4f shell in the core, it uses pslibrary's PAW files with an added f projector. That projector was set by agreement with VASP, so a repeat in VASP isn't wholly independent. "}, "run_times": ["melt and quench of 2 cells with the learned potential PET-MAD, 64 runs (168 atoms): 2,110 to 5,756 s each on 4 vCPUs (AMD EPYC, Intel Xeon).", "r²SCAN relaxation in our DFT code, 128 runs (168 atoms): 141 to 1,227 s each on 16 vCPUs (AMD EPYC, Intel Xeon).", "HSE06 single point in our DFT code, 4 runs (168 atoms): 643 to 1,823 s each on 16 vCPUs (AMD EPYC, Intel Xeon)."]}